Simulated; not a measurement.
{"material": "PbZr₀.₅Ti₀.₅O₃/SrHfO₃ on SrHfO₃(001)", "family": "junctions of perovskite oxides", "design": {"substrate": "SrHfO3", "face": "001", "first": "PbZr0.5Ti0.5O3", "second": "SrHfO3"}, "junction": "PbZr₀.₅Ti₀.₅O₃/SrHfO₃ on SrHfO₃(001)", "structure": "perovskite", "substrate": "SrHfO₃", "face": "(001)", "method": {"program": "dft", "version": "0.2.0 for most permittivities and relaxations of superlattices", "settings": "PAW at 520 eV. Each layer is relaxed in r²SCAN as a strained bulk crystal. Its band edges are those of a dielectric-dependent hybrid, which is PBE0 with its share of exact exchange set once to the inverse of the layer's electronic permittivity in r²SCAN. r²SCAN adds the shifts from a finer k-mesh and from spin–orbit coupling. The potentials at the atoms of an r²SCAN superlattice line up the two layers, whose middles are held while the interfaces relax, and the barriers are the mean of its two interfaces'."}, "check_against_measurements": {"summary": "The barrier for holes was compared with five measured junctions (Schafranek et al., 2011; Treske et al., 2015; Baniecki et al., 2017; Kim et al., 2019; Hoffmann et al., 2026), which are too few for a verdict. Two of the five are photoemission values that their authors think 0.3 and 0.4 eV too small, and two more junctions were left out since laboratories disagree. Its mean error was 0.58 eV in a value, more than the measured values' mean size of 0.34 eV, and 0.43 eV in a change between two junctions, which beats predicting no change (0.73 eV) only through one of the five. Two barriers calculated as 1.1 eV were measured as 0.16 and 0.30 eV, and one calculated as −0.54 eV as 0.15 eV. HSE06, which hadn't been chosen beforehand, did better on the same five, with 0.37 eV in a value and 0.16 eV in a change. The barrier for electrons did worse than predicting no change, with a mean error of 1.2 eV on six junctions, whose values were derived from valence offsets and gaps, or from tunnelling fits that their authors call underestimates (Kim et al., 2017 and 2019; Cho et al., 2021). Alloys and the gaps are unchecked.", "properties": {"barrier for holes": {"bar": "missed, with too few cases, an error in a change of 0.43 eV, against a bar of 0.35 and 0.73 for predicting no change, and an error in a value of 0.58 eV, against a bar of 0.17", "least_change_taken_as_resolved": "0.75 eV"}}, "failed": {"barrier for electrons": "an error in a change of 0.83 eV, against a bar of 0.13 and 0.27 for predicting no change"}}, "warnings": "An alloy is one small ordered cell, the interfaces are undoped, and the atoms don't vibrate. Whether a layer could be grown, or would relax its strain, separate or take another structure, is untested. Each bulk layer keeps a centre of inversion, so a ferroelectric is calculated unpolarised. The superlattice's free planes can polarise. In five junctions with a titanate, barring their moves in the plane changed the r²SCAN line-up by up to 0.05 eV. Relaxed in the DFT code's r²SCAN, eleven alloys' lattice constants lay from 0.1% below to 0.8% above the interpolated ones, so an alloy's strains can be out by that much. Two B cations in equal amounts are in rock-salt order, whose gap may be far from a random alloy's. The layers share an AO plane at one interface and a BO₂ plane at the other, and the barriers are the mean of the two. Those planes leave no charge even where the cations' valences differ, so any electron gas is left out.", "definitions": "The barrier for electrons is the second layer's conduction edge less the first's, and that for holes is the first's valence edge less the second's. Of the four methods, the last is the result, and the only one that the check against measurements speaks of. The substrate only sets the lattice in the plane. Strain is positive under tension, against a lattice that in an alloy is interpolated linearly between calculated ones.", "barriers_from_the_first_layer_into_the_second_eV": {"r²SCAN": {"electrons": 1.789, "holes": 0.572}, "HSE06": {"electrons": 1.684, "holes": 0.892}, "dielectric-dependent hybrid": {"electrons": 2.031, "holes": 1.319}, "that hybrid with spin–orbit coupling": {"electrons": 2.012, "holes": 1.262}}, "calculated_alignment": "straddling (type I)", "layers": [{"material": "PbZr₀.₅Ti₀.₅O₃", "is_an_ordered_model_of_an_alloy": true, "strains_along_the_cell_vectors_in_the_plane_percent": [1.31, 1.31], "principal_strains_in_the_plane_percent": [1.31, 1.31], "strain_along_the_growth_percent": -1.28, "mean_bonds_A": {"Zr–O": 2.108, "Ti–O": 1.983}, "mean_B_O_B_angles_degrees": {"in the plane": 165.4, "across the plane": 161.9}, "electronic_permittivity_r2scan": 6.68, "share_of_exact_exchange": 0.15, "orbitals_of_the_edges_r2scan": {"valence": {"O 2p": 0.766, "Pb 6s": 0.229}, "conduction": {"O 2p": 0.013, "Zr 4d": 0.213, "Ti 3d": 0.748, "Pb 6p": 0.025}}, "gap_eV": {"r²SCAN": 2.4, "HSE06": 3.266, "dielectric-dependent hybrid": 3.191, "that hybrid with spin–orbit coupling": 3.163}, "structure_before_relaxing_A": {"symbols": ["O", "O", "O", "O", "O", "O", "O", "O", "O", "O", "O", "O", "Zr", "Ti", "Ti", "Zr", "Pb", "Pb", "Pb", "Pb"], "cell": [[5.78, 0.0, 0.0], [0.0, 5.78, 0.0], [0.0, 0.0, 8.005023]], "positions": [[1.3005, 1.5895, -0.200128], [4.1905, 1.3005, 0.200128], [1.5895, 4.4795, -0.200128], [4.4795, 4.1905, 0.200128], [0.288997, 0.0, 2.001256], [2.601003, 2.89, 2.001256], [1.3005, 1.5895, 4.202639], [4.1905, 1.3005, 3.802384], [1.5895, 4.4795, 4.202639], [4.4795, 4.1905, 3.802384], [-0.288997, 0.0, 6.003767], [3.178997, 2.89, 6.003767], [0.0, 0.0, 0.0], [2.89, 2.89, 0.0], [0.0, 0.0, 4.002511], [2.89, 2.89, 4.002511], [2.89, 0.0, 2.001256], [0.0, 2.89, 2.001256], [2.89, 0.0, 6.003767], [0.0, 2.89, 6.003767]]}, "structure_after_relaxing_A": {"symbols": ["O", "O", "O", "O", "O", "O", "O", "O", "O", "O", "O", "O", "Zr", "Ti", "Ti", "Zr", "Pb", "Pb", "Pb", "Pb"], "cell": [[5.78, 0.0, 0.0], [0.0, 5.78, 0.0], [-0.063457, 0.0, 7.964389]], "positions": [[1.428882, 1.483306, 7.70278], [4.286349, 1.482023, 0.261733], [1.430194, 4.297977, 7.702656], [4.28766, 4.296694, 0.261609], [0.299578, 0.001515, 2.061235], [2.558693, 2.891515, 1.920959], [1.36462, 1.407977, 4.243927], [4.350611, 1.406694, 3.720586], [1.365932, 4.373306, 4.243803], [4.351923, 4.372023, 3.720462], [5.416964, -0.001515, 5.903154], [3.15785, 2.888485, 6.043429], [0.0, -0.0, 0.0], [2.89, 2.89, 0.0], [-0.031729, -0.0, 3.982194], [2.858271, 2.89, 3.982194], [2.956444, -0.003321, 1.984045], [-0.098173, 2.886679, 1.99815], [2.760098, 0.003321, 5.980344], [0.034716, 2.893321, 5.966239]]}}, {"material": "SrHfO₃", "is_an_ordered_model_of_an_alloy": false, "strains_along_the_cell_vectors_in_the_plane_percent": [0.0, 0.0], "principal_strains_in_the_plane_percent": [0.0, 0.0], "strain_along_the_growth_percent": -0.1, "mean_bonds_A": {"Hf–O": 2.082}, "mean_B_O_B_angles_degrees": {"in the plane": 158.0, "across the plane": 157.3}, "electronic_permittivity_r2scan": 4.08, "share_of_exact_exchange": 0.245, "orbitals_of_the_edges_r2scan": {"valence": {"O 2p": 0.979, "Hf 5p": 0.009, "Hf 4f": 0.009}, "conduction": {"O 2p": 0.023, "Hf 5d": 0.977}}, "gap_eV": {"r²SCAN": 4.762, "HSE06": 5.842, "dielectric-dependent hybrid": 6.542, "that hybrid with spin–orbit coupling": 6.437}, "structure_before_relaxing_A": {"symbols": ["O", "O", "O", "O", "O", "O", "O", "O", "O", "O", "O", "O", "Hf", "Hf", "Hf", "Hf", "Sr", "Sr", "Sr", "Sr"], "cell": [[5.78, 0.0, 0.0], [0.0, 5.78, 0.0], [0.0, 0.0, 8.174]], "positions": [[1.3005, 1.5895, -0.204354], [4.1905, 1.3005, 0.204354], [1.5895, 4.4795, -0.204354], [4.4795, 4.1905, 0.204354], [0.288995, 0.0, 2.0435], [2.601005, 2.89, 2.0435], [1.3005, 1.5895, 4.291354], [4.1905, 1.3005, 3.882646], [1.5895, 4.4795, 4.291354], [4.4795, 4.1905, 3.882646], [-0.288995, 0.0, 6.1305], [3.178995, 2.89, 6.1305], [0.0, 0.0, 0.0], [2.89, 2.89, 0.0], [0.0, 0.0, 4.087], [2.89, 2.89, 4.087], [2.89, 0.0, 2.0435], [0.0, 2.89, 2.0435], [2.89, 0.0, 6.1305], [0.0, 2.89, 6.1305]]}, "structure_after_relaxing_A": {"symbols": ["O", "O", "O", "O", "O", "O", "O", "O", "O", "O", "O", "O", "Hf", "Hf", "Hf", "Hf", "Sr", "Sr", "Sr", "Sr"], "cell": [[5.78, 0.0, 0.0], [0.0, 5.78, 0.0], [0.0, 0.0, 8.165971]], "positions": [[1.258834, 1.631939, 7.868337], [4.148834, 1.258061, 0.297634], [1.631166, 4.521939, 7.868337], [4.521166, 4.148061, 0.297634], [0.401186, 0.085236, 2.041493], [2.488814, 2.975236, 2.041493], [1.258834, 1.631939, 4.380619], [4.148834, 1.258061, 3.785352], [1.631166, 4.521939, 4.380619], [4.521166, 4.148061, 3.785352], [5.378814, -0.085236, 6.124478], [3.291186, 2.804764, 6.124478], [0.0, -0.0, 0.0], [2.89, 2.89, 0.0], [0.0, -0.0, 4.082985], [2.89, 2.89, 4.082985], [2.920669, -0.14694, 2.041493], [-0.030669, 2.74306, 2.041493], [2.859331, 0.14694, 6.124478], [0.030669, 3.03694, 6.124478]]}}], "superlattice": {"thicknesses_A": {"PbZr₀.₅Ti₀.₅O₃": 21.9, "SrHfO₃": 26.5}, "atoms_held": [1, 3, 6, 8, 11, 14, 17, 20, 23, 26, 29, 31, 34, 36, 39, 42, 45, 48, 51, 53, 56, 59, 63, 66, 70, 73, 76, 79, 82, 85, 89, 92, 95, 98, 102, 105, 108, 111, 115, 118], "structure_before_relaxing_A": {"symbols": ["O", "O", "O", "O", "O", "O", "O", "O", "O", "O", "O", "O", "O", "O", "O", "O", "O", "O", "O", "O", "O", "O", "O", "O", "O", "O", "O", "O", "O", "O", "O", "O", "O", "Zr", "Zr", "Zr", "Ti", "Ti", "Ti", "Ti", "Ti", "Zr", "Zr", "Zr", "Pb", "Pb", "Pb", "Pb", "Pb", "Pb", "Pb", "Pb", "Pb", "Pb", "Pb", "O", "O", "O", "O", "O", "O", "O", "O", "O", "O", "O", "O", "O", "O", "O", "O", "O", "O", "O", "O", "O", "O", "O", "O", "O", "O", "O", "O", "O", "O", "O", "O", "O", "O", "O", "O", "O", "O", "O", "Hf", "Hf", "Hf", "Hf", "Hf", "Hf", "Hf", "Hf", "Hf", "Hf", "Hf", "Hf", "Hf", "Sr", "Sr", "Sr", "Sr", "Sr", "Sr", "Sr", "Sr", "Sr", "Sr", "Sr", "Sr", "Sr"], "cell": [[5.78, 0.0, 0.0], [0.0, 5.78, 0.0], [-0.174507, 0.0, 48.441476]], "positions": [[1.317832, 1.483306, 48.179867], [1.428882, 1.483306, 7.70278], [1.365425, 1.483306, 15.667169], [4.222892, 1.482023, 8.226122], [4.159435, 1.482023, 16.190511], [1.319144, 4.297977, 48.179743], [1.430194, 4.297977, 7.702656], [1.366737, 4.297977, 15.667045], [4.224203, 4.296694, 8.225998], [4.160746, 4.296694, 16.190387], [0.299578, 0.001515, 2.061235], [0.236121, 0.001515, 10.025624], [0.172664, 0.001515, 17.990013], [2.558693, 2.891515, 1.920959], [2.495236, 2.891515, 9.885348], [2.431779, 2.891515, 17.849737], [1.36462, 1.407977, 4.243927], [1.301163, 1.407977, 12.208316], [1.237706, 1.407977, 20.172705], [4.350611, 1.406694, 3.720586], [4.287154, 1.406694, 11.684975], [4.223697, 1.406694, 19.649364], [1.365932, 4.373306, 4.243803], [1.302475, 4.373306, 12.208192], [1.239018, 4.373306, 20.172581], [4.351923, 4.372023, 3.720462], [4.288466, 4.372023, 11.684851], [4.225009, 4.372023, 19.64924], [5.416964, 5.778485, 5.903154], [5.353507, 5.778485, 13.867543], [3.15785, 2.888485, 6.043429], [3.094393, 2.888485, 14.007818], [3.030936, 2.888485, 21.972207], [0.0, 0.0, 0.0], [5.716543, 0.0, 7.964389], [5.653086, 0.0, 15.928778], [2.826543, 2.89, 7.964389], [2.763086, 2.89, 15.928778], [5.748271, 0.0, 3.982194], [5.684814, 0.0, 11.946583], [5.621357, 0.0, 19.910972], [2.858271, 2.89, 3.982194], [2.794814, 2.89, 11.946583], [2.731357, 2.89, 19.910972], [2.956444, 5.776679, 1.984045], [2.892987, 5.776679, 9.948434], [2.82953, 5.776679, 17.912823], [5.681827, 2.886679, 1.99815], [5.61837, 2.886679, 9.962539], [5.554913, 2.886679, 17.926928], [2.760098, 0.003321, 5.980344], [2.696641, 0.003321, 13.944733], [0.034716, 2.893321, 5.966239], [-0.028741, 2.893321, 13.930628], [5.687802, 2.893321, 21.895017], [1.084327, 1.631939, 23.645929], [1.084327, 1.631939, 31.8119], [1.084327, 1.631939, 39.977871], [3.974327, 1.258061, 24.241197], [3.974327, 1.258061, 32.407168], [3.974327, 1.258061, 40.573139], [4.148834, 1.258061, 0.297634], [1.456659, 4.521939, 23.645929], [1.456659, 4.521939, 31.8119], [1.456659, 4.521939, 39.977871], [4.346659, 4.148061, 24.241197], [4.346659, 4.148061, 32.407168], [4.346659, 4.148061, 40.573139], [4.521166, 4.148061, 0.297634], [0.226679, 0.085236, 25.985056], [0.226679, 0.085236, 34.151027], [0.226679, 0.085236, 42.316998], [2.314307, 2.975236, 25.985056], [2.314307, 2.975236, 34.151027], [2.314307, 2.975236, 42.316998], [1.084327, 1.631939, 28.324182], [1.084327, 1.631939, 36.490153], [1.084327, 1.631939, 44.656124], [3.974327, 1.258061, 27.728915], [3.974327, 1.258061, 35.894886], [3.974327, 1.258061, 44.060857], [1.456659, 4.521939, 28.324182], [1.456659, 4.521939, 36.490153], [1.456659, 4.521939, 44.656124], [4.346659, 4.148061, 27.728915], [4.346659, 4.148061, 35.894886], [4.346659, 4.148061, 44.060857], [5.204307, 5.694764, 21.90207], [5.204307, 5.694764, 30.068041], [5.204307, 5.694764, 38.234012], [5.204307, 5.694764, 46.399983], [3.116679, 2.804764, 30.068041], [3.116679, 2.804764, 38.234012], [3.116679, 2.804764, 46.399983], [5.605493, 0.0, 23.943563], [5.605493, 0.0, 32.109534], [5.605493, 0.0, 40.275505], [2.715493, 2.89, 23.943563], [2.715493, 2.89, 32.109534], [2.715493, 2.89, 40.275505], [2.89, 2.89, 0.0], [5.605493, 0.0, 28.026548], [5.605493, 0.0, 36.192519], [5.605493, 0.0, 44.35849], [2.715493, 2.89, 28.026548], [2.715493, 2.89, 36.192519], [2.715493, 2.89, 44.35849], [2.746162, 5.63306, 25.985056], [2.746162, 5.63306, 34.151027], [2.746162, 5.63306, 42.316998], [5.574824, 2.74306, 25.985056], [5.574824, 2.74306, 34.151027], [5.574824, 2.74306, 42.316998], [2.684824, 0.14694, 21.90207], [2.684824, 0.14694, 30.068041], [2.684824, 0.14694, 38.234012], [2.684824, 0.14694, 46.399983], [5.636162, 3.03694, 30.068041], [5.636162, 3.03694, 38.234012], [-0.143838, 3.03694, 46.399983]]}, "structure_after_relaxing_A": {"symbols": ["O", "O", "O", "O", "O", "O", "O", "O", "O", "O", "O", "O", "O", "O", "O", "O", "O", "O", "O", "O", "O", "O", "O", "O", "O", "O", "O", "O", "O", "O", "O", "O", "O", "Zr", "Zr", "Zr", "Ti", "Ti", "Ti", "Ti", "Ti", "Zr", "Zr", "Zr", "Pb", "Pb", "Pb", "Pb", "Pb", "Pb", "Pb", "Pb", "Pb", "Pb", "Pb", "O", "O", "O", "O", "O", "O", "O", "O", "O", "O", "O", "O", "O", "O", "O", "O", "O", "O", "O", "O", "O", "O", "O", "O", "O", "O", "O", "O", "O", "O", "O", "O", "O", "O", "O", "O", "O", "O", "O", "Hf", "Hf", "Hf", "Hf", "Hf", "Hf", "Hf", "Hf", "Hf", "Hf", "Hf", "Hf", "Hf", "Sr", "Sr", "Sr", "Sr", "Sr", "Sr", "Sr", "Sr", "Sr", "Sr", "Sr", "Sr", "Sr"], "cell": [[5.78, 0.0, 0.0], [0.0, 5.78, 0.0], [-0.174507, 0.0, 48.441476]], "positions": [[1.098476, 1.609862, 48.02477], [1.428882, 1.483306, 7.70278], [1.370114, 1.521709, 15.705313], [4.222892, 1.482023, 8.226122], [4.201079, 1.566412, 16.155494], [1.428944, 4.49315, 48.072093], [1.430194, 4.297977, 7.702656], [1.354223, 4.336103, 15.655602], [4.224203, 4.296694, 8.225998], [4.10419, 4.389823, 16.128176], [0.243482, -0.125775, 2.047916], [0.236121, 0.001515, 10.025624], [0.096207, 0.145385, 18.000022], [2.595759, 2.706503, 1.966779], [2.495236, 2.891515, 9.885348], [2.491038, 3.052334, 17.845002], [1.381025, 1.334706, 4.225914], [1.301163, 1.407977, 12.208316], [1.270869, 1.432429, 20.174686], [4.308404, 1.309795, 3.791612], [4.287154, 1.406694, 11.684975], [4.278741, 1.534248, 19.734114], [1.351546, 4.305479, 4.21308], [1.302475, 4.373306, 12.208192], [1.23038, 4.435505, 20.130417], [4.395457, 4.280905, 3.774529], [4.288466, 4.372023, 11.684851], [4.130969, 4.527123, 19.756936], [5.447362, 5.657086, 5.906104], [5.353507, 5.778485, 13.867543], [3.142087, 2.774609, 6.050917], [3.094393, 2.888485, 14.007818], [3.025981, 2.90748, 21.941404], [-0.006027, 0.063445, -0.065809], [5.716543, 0.0, 7.964389], [5.643249, -0.064717, 15.919835], [2.826543, 2.89, 7.964389], [2.782206, 2.826005, 15.910701], [5.746178, 0.104189, 3.987792], [5.684814, 0.0, 11.946583], [5.629261, -0.105716, 19.952468], [2.866521, 2.976057, 4.004812], [2.794814, 2.89, 11.946583], [2.724703, 2.844305, 19.911208], [2.921579, 6.010814, 2.022024], [2.892987, 5.776679, 9.948434], [2.795982, 5.528746, 17.889466], [5.731717, 3.183308, 2.050246], [5.61837, 2.886679, 9.962539], [5.588033, 2.589277, 17.953389], [2.774786, 0.201723, 5.99894], [2.696641, 0.003321, 13.944733], [0.01559, 3.11216, 5.956535], [-0.028741, 2.893321, 13.930628], [5.632077, 2.62863, 21.866499], [1.089452, 1.632506, 23.722691], [1.084327, 1.631939, 31.8119], [1.087489, 1.62995, 39.959781], [3.997781, 1.261916, 24.225752], [3.974327, 1.258061, 32.407168], [3.978156, 1.266949, 40.561848], [4.058867, 1.182727, 0.130451], [1.524955, 4.57302, 23.751594], [1.456659, 4.521939, 31.8119], [1.450505, 4.520399, 39.960465], [4.338085, 4.169364, 24.290981], [4.346659, 4.148061, 32.407168], [4.338796, 4.157113, 40.56165], [4.558764, 4.0816, 0.152129], [0.220691, 0.094632, 25.996664], [0.226679, 0.085236, 34.151027], [0.235999, 0.092394, 42.288945], [2.320429, 2.951926, 26.012365], [2.314307, 2.975236, 34.151027], [2.297025, 2.981156, 42.286922], [1.091554, 1.622921, 28.34086], [1.084327, 1.631939, 36.490153], [1.081599, 1.636351, 44.615758], [3.981331, 1.252893, 27.746581], [3.974327, 1.258061, 35.894886], [3.973567, 1.270248, 44.015283], [1.462007, 4.517052, 28.333308], [1.456659, 4.521939, 36.490153], [1.445522, 4.524264, 44.615034], [4.355396, 4.139307, 27.738909], [4.346659, 4.148061, 35.894886], [4.334807, 4.16161, 44.011002], [5.303148, 5.910687, 21.879401], [5.202952, 5.688669, 30.073895], [5.204307, 5.694764, 38.234012], [5.193384, 5.685325, 46.344938], [3.123914, 2.802624, 30.077647], [3.116679, 2.804764, 38.234012], [3.117892, 2.808771, 46.339492], [5.631221, -0.064183, 23.970753], [5.605493, 0.0, 32.109534], [5.604571, 0.003106, 40.260715], [2.723842, 2.872794, 23.986496], [2.715493, 2.89, 32.109534], [2.712976, 2.892907, 40.259676], [2.879319, 2.935432, -0.092039], [5.608788, -0.007818, 28.03948], [5.605493, 0.0, 36.192519], [5.601819, 0.010234, 44.314003], [2.722383, 2.885206, 28.0426], [2.715493, 2.89, 36.192519], [2.707267, 2.898919, 44.310842], [2.752742, 5.63306, 25.989354], [2.746162, 5.63306, 34.151027], [2.743531, 5.637433, 42.288248], [5.582734, 2.713208, 25.995592], [5.574824, 2.74306, 34.151027], [5.570355, 2.74816, 42.289086], [2.734929, -0.021336, 21.87831], [2.686959, 0.145734, 30.073255], [2.684824, 0.14694, 38.234012], [2.680273, 0.16906, 46.347535], [5.637951, 3.03375, 30.072539], [5.636162, 3.03694, 38.234012], [-0.154384, 3.071425, 46.343282]]}}, "run_times": ["r²SCAN relaxation of a strained layer in the DFT code, 4 runs (20 atoms): 47 to 96 s each on 16 vCPUs (Intel Xeon).", "r²SCAN bands and permittivity of a strained layer in the DFT code, 2 runs (20 atoms): 124 to 127 s each on 16 vCPUs (Intel Xeon).", "r²SCAN, HSE06, dielectric-dependent hybrid and spin–orbit levels of a strained layer in the DFT code, 2 runs (20 atoms): 177 to 191 s each on 16 vCPUs (AMD EPYC, Intel Xeon).", "r²SCAN relaxation of the superlattice (120 atoms): 921 s on 16 vCPUs (Intel Xeon)."]}